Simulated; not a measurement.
{"formula": "FeBr2", "space_group": "C2/m", "property": "magnetic ordering temperature, exchange couplings and magnons", "method": {"name": "r²SCAN+U+rVV10 (U = 2.5 eV on Fe) fit to collinear orders' energies, with a classical Monte Carlo", "program": "The DFT code and UppASD 6.0.2", "known_error": "On oxides and fluorides with a U it was mostly too low, and came within a quarter of the measured ordering temperature for 7 of 9 in our first test but only 1 of 11 in a second, where it gave 0.1 to 2 times the measured one, and it was far too high for a ferromagnetic iodide."}, "notes": ["These values belong to the calculated collinear order, which may well not be the real one, and another order would have others.", "The couplings are from the energies of collinear orders, with the relaxed crystal held. 24 runs were made, in cells of up to 24 atoms. The k-meshes have 16 to 60 points.", "The Curie–Weiss temperature is much rougher than an ordering temperature, and can have the wrong sign where couplings compete.", "With the same couplings, quantum spins S would have mean-field and Curie–Weiss temperatures (S + 1)/S times as large as these classical ones.", "With a U the couplings and magnons may still be too strong. Classical spins order too low, which can hide that in the temperature.", "The remaining notes are on the crystal's structure and ground state.", "In our tests on five chlorides and bromides, the gap in r²SCAN with a U was up to 1.5 eV too narrow.", "r²SCAN+U+rVV10 can choose the wrong magnetic order, or give one to a crystal that really has none.", "With a U, an order of the d orbitals can distort a crystal far more than it really does."], "caution": "Some of these results are doubtful; see the notes after them.", "structure": {"cell": {"a": 6.598, "b": 3.729, "c": 6.219, "beta": 90.11}, "sites": [["Fe", "2a", 0, 0, 0], ["Br", "4i", 0.3339, 0, 0.7597]], "relaxed_in": "r²SCAN+U+rVV10 (U = 2.5 eV on Fe)", "starting_structure": "a measured one from the Crystallography Open Database"}, "values": {"neel_temperature_K": null}, "measured": ["The measured magnetic order is antiferromagnetic, with ferromagnetic layers stacked antiparallel along c, at low temperature (quoted by Pleimling and Selke, arXiv:cond-mat/9704065, 1997).", "The measured Néel temperature is 14.2 K (quoted by Hadjadj et al., arXiv:2304.11972, 2023).", "A real order can be non-collinear, or repeat over a longer distance than any of the few arrangements that are calculated."], "ground_state": {"method": "r²SCAN+U+rVV10", "program": "dft", "energy_above_hull_meV_per_atom": 0, "magnetic_order": "antiferromagnetic"}, "notes_on_the_results": {"notes": ["The fit is too poor for any of the figures below to be given as a value. Such a misfit comes from couplings of more than two spins, from orbitals that are filled differently in different orders, or from longer couplings than could be fitted.", "They are fitted to E = −Σ J e·e over pairs of unit vectors, so a positive J favours parallel spins. There are 7 couplings, out to 7.3 Å, which take in those of longer bonds. Of the couplings, 4 are too small to tell from none, and taken as none. The fit misses the energies by 0.59 meV per spin, where those energies span 3.7 meV per spin. The spins are Fe 4.0 μB, by the orders' net moments.", "The chief couplings in meV, each with the first atom's number of such neighbours and how their spins lie: Fe–Fe −0.52 (2 at 3.73 Å, parallel), +0.63 (4 at 3.79 Å, parallel), −0.24 (4 at 7.28 Å, opposed).", "All of one atom's couplings add up to: Fe +2.46 meV. In such a sum each counts as positive where it favours this order. In the model, parallel spins lie 0.96 meV per spin above this order, with the structure held.", "Cooled in UppASD, the model ends in a spiral or canted state, 0.02 meV per spin below this order. That gain is 1.9% of the cooled state's energy. In that state the Fe–Fe pairs at 3.73 Å that are parallel in this order have a mean cosine of +0.50, and the Fe–Fe pairs at 3.79 Å that are parallel in this order have a mean cosine of +0.87. The gain is under twice what the fit misses its own energies by, so it doesn't show which state is really lower.", "In a classical Monte Carlo (UppASD) the cooled state orders at 5.5 K, against 9.6 K in mean field. That state isn't the collinear order that was calculated. The Curie–Weiss temperature is +2.1 K.", "The remaining notes are on the crystal's structure and ground state.", "The crystal's relaxation began in space group P-3m1 with 3 atoms in the primitive cell, and didn't keep that symmetry."]}, "run_times": {"this_property": ["r²SCAN+U+rVV10 single point, 7 runs (spin-polarised): from 8 s (6 atoms, 60 k-points) to 14 s (12 atoms, 30 k-points) on 4 vCPUs (AMD EPYC), summing to 75 s.", "r²SCAN+U+rVV10 single point, 17 runs (spin-polarised): from 7 s to 26 s (both of those: 24 atoms, 18 k-points) on 16 vCPUs (AMD EPYC), summing to 3.8 min.", "UppASD, classical Heisenberg Monte Carlo temperature scan with the model's ground state (2 spins and 10 couplings per cell, supercells of some thousands of spins): 16 s on 16 vCPUs (AMD EPYC).", "Together these used 70 vCPU-minutes."]}}